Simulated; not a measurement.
{"formula": "ZnTa2O6", "space_group": "P4_2/mnm", "property": "relaxed structure and ground state", "method": {"name": "BLYP", "program": "dft", "in_general": "The crystal is relaxed with density functional theory in a plane-wave PAW code, using BLYP, a GGA functional, with spin. DFT starts from a learned potential's guess (PET-MAD or PET-OMat) where that lies near the starting structure, and from the starting structure too where the guess goes far. A few collinear magnetic orders are tried wherever a moment survives, and the relaxation keeps the starting symmetry unless such an order lowers it. All this is at 0 K, for perfectly ordered crystals, without zero-point energy, spin–orbit coupling, a Hubbard U or long-range dispersion forces.", "caveats": ["This is the trirutile form. The usual form is orthorhombic, so a measurement may be of that."]}, "structure": {"cell": {"a": 4.838, "c": 9.336}, "sites": [["Zn", "2a", 0, 0, 0], ["Ta", "4e", 0, 0, 0.3314], ["O", "4f", 0.3135, 0.3135, 0], ["O", "8j", 0.2946, 0.2946, 0.3209]], "relaxed_in": "BLYP", "starting_structure": "a calculated one from the Materials Cloud three-dimensional crystals database, as copied in the data set Massive Atomic Diversity", "before_relaxation": {"space_group": "P4_2/mnm", "cell": {"a": 4.741, "c": 9.156}, "sites": [["Zn", "2a", 0, 0, 0], ["Ta", "4e", 0, 0, 0.332], ["O", "4f", 0.3104, 0.3104, 0], ["O", "8j", 0.2954, 0.2954, 0.3232]]}}, "values": {"volume_Å3_per_atom": 12.14, "density_g_per_cm3": 7.95, "formation_energy_eV_per_atom": -2.665, "band_gap_eV": 2.84, "least_direct_gap_eV": 2.84, "magnetic_order": "none"}, "notes_on_the_results": {"notes": ["Relaxed ZnTa₂O₆: space group P4_2/mnm, 18 atoms in the primitive cell, 12.14 Å³ per atom, 7.95 g/cm³", "Neighbours: Zn has 6 O (2 at 2.14 and 4 at 2.18 Å) [ZnO₆ octahedron, angles 80 to 100°]. Ta has 6 O (2 at 2.00, 2 at 2.02 and 2 at 2.03 Å) [TaO₆ octahedron, angles 78 to 96°]. O1 has 2 Ta at 2.03 Å and 1 Zn at 2.14 Å. O2 has 2 Ta at 2.00 and 2.02 Å and 1 Zn at 2.18 Å. The shortest Zn–Ta distance is 3.09 Å and Ta–Ta 3.15 Å.", "Formation energy: −2.665 eV per atom, from hcp Zn (space group P6_3/mmc), bcc Ta (space group Im-3m) and O₂ molecules.", "Magnetism: no moments survive from a start with parallel spins.", "Band gap (BLYP): 2.84 eV, direct, at Γ."]}, "run_times": {"this_calculation": ["BLYP single point, 2 runs (18 atoms): 10 s (75 k-points, spin-polarised) and 14 s (192 k-points) on 4 vCPUs (Intel Xeon).", "BLYP relaxation (18 atoms, 75 k-points, 7 steps): 13 s on 4 vCPUs (Intel Xeon).", "BLYP single point with band energies, 2 runs (18 atoms, 75 k-points): 9 s (bands at 3 k-points) and 17 s (bands at 45 k-points) on 4 vCPUs (Intel Xeon).", "Together these used 4.2 vCPU-minutes."]}}